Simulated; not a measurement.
{"formula": "Gd4PdCd", "space_group": "F-43m", "property": "Bader charges", "method": {"name": "r²SCAN, with Bader's analysis of the density", "program": "our DFT code", "known_error": "In our tests on over 100 crystals, our DFT code's and VASP's mean charges of an element differed by 0.01 e in the median, and by about 0.3 e at most, in perchlorates, where our DFT code's match a calculation with all the electrons."}, "notes": ["Sites are numbered by element in the order of the structure's list, and are given only where an element's atoms differ by 0.05 e or more.", "A range is over the atoms of one site, which the magnetic order or its distortion makes unlike.", "A Bader charge is not an oxidation state: in a salt it's usually smaller, and in an alloy it also counts how the atoms share the space.", "Our own script averages the atoms' charges, and gives any maximum of the density on a bond between two like atoms of a non-metal or metalloid to those atoms.", "Electrons between the atoms, as in an electride, count as an atom's unless the density has a maximum there.", "The remaining notes are on the crystal's structure and ground state.", "r²SCAN can choose the wrong magnetic order in a metal."], "caution": "The crystal's structure or ground state is in some doubt; see the notes after the results.", "values": {"mean_charges_e": {"Gd": 0.87, "Pd": -2.15, "Cd": -1.33}, "charges_of_unlike_sites_e": {"Gd1": 1.18, "Gd2": {"from": 0.57, "to": 0.63}, "Gd3": 0.95}, "mean_basin_volumes_Å3": {"Gd": 25.2, "Pd": 32.0, "Cd": 32.8}}, "structure": {"cell": {"a": 13.836}, "sites": [["Gd", "16e", 0.1033, 0.1033, 0.1033], ["Gd", "24f", 0.3148, 0, 0], ["Gd", "24g", 0.5593, 0.25, 0.25], ["Pd", "16e", 0.8944, 0.8944, 0.8944], ["Cd", "16e", 0.3301, 0.3301, 0.3301]], "relaxed_in": "r²SCAN", "starting_structure": "a calculated one from the Open Quantum Materials Database"}, "ground_state": {"method": "r²SCAN", "program": "our DFT code", "energy_above_hull_meV_per_atom": 7, "magnetic_order": "ferrimagnetic", "kind_of_order_is_decided_in_this_method": false}, "notes_on_the_results": {"notes": ["The remaining notes are on the crystal's structure and ground state.", "The magnetic order is undecided, since the lowest states are too close to rank with confidence. Its opposed Gd moments are equal, as in an antiferromagnet, and it counts as ferrimagnetic only because the cell that was calculated lacks the symmetry that relates their sites in the structure that is given.", "In its magnetic order, a distortion strains the crystal by up to 0.6% and shifts atoms by up to 0.06 Å, which is averaged out in the structure that is given."]}, "run_times": {"this_property": ["Our DFT code, r²SCAN single point with Bader charges (24 atoms, 5×5×5 k-mesh, spin-polarised): 16 min on 16 vCPUs (Intel Xeon)."]}}